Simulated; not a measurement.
{"film": "amorphous In–Ga oxide (In:Ga = 2:1)", "defect": "one F in place of an O", "series": "F atoms in place of O in amorphous In–Ga oxide (In:Ga = 2:1), from site to site", "method": "Plane-wave PAW DFT in our DFT code, at the one k-point (¼, ¼, ¼) and at the film's own fixed lattice. r²SCAN found the structures, with the middle of a smooth cutoff at 330 eV in the searches and then at 540 eV. HSE06, DD-PBE0 and HISS are single points at those structures, at 510 eV. DD-PBE0 has 1/ε∞ = 0.259 of exact exchange, by the film's calculated ε∞, and HISS is a double range-separated hybrid. An even number of electrons was relaxed without spin, and then tested for a lower magnetic state in r²SCAN, but not in the hybrids. \"HSE06, relaxed\" is no single point, but has each structure converged again in HSE06. At each charge DFT relaxed starting structures about the site. Where a first round of those gave a form of the wanted sort, with an even number of electrons, a learned potential proposed more. The lowest form of that sort was taken, which needn't be the lowest in the cell. Where hops were searched, it then settled, step by step, into any lower minimum that it reaches with its charge kept, either over less than 0.2 eV or, if that minimum is no hop away, by a way no higher than its lowest hop. The film wasn't annealed about it. At +1 it's the ion F⁻ at the chosen O's site, or within 2.5 Å of it. At −1, r²SCAN searched for a form that traps two further electrons on metals, of which one lies within 4.2 Å of that site or of the ion. Where there is none, or the level (+1/−1) lies over the conduction edge, it's a shallow donor as far as this search shows, and any such trap is at most metastable. Its starts had the ion at or beside its site, so that form and level are for an ion that has had no time to diffuse away. Parting into a neutral vacancy and a distant ion is often lower, and is estimated apart, where both were calculated. That adds the vacancy's formation energy to that of the added ion that is its cell's lowest in r²SCAN, with no interaction or barrier. Charge 0 wasn't searched, since all three traps of one electron that we tested gave it to the band in a larger cell. A formation energy has the Fermi level at the same method's conduction edge, counts F from ½F₂ and O from ½O₂ at rest, and has Kumagai and Oba's correction for a charge's images. A level (q/q′) is the Fermi level at which those charges' lowest forms tie. Unless they say otherwise, levels are counted from the same method's conduction edge in the perfect cell, with its atoms at rest, so a positive one is in the band. The valence edge is that cell's highest filled level, and a level under it means that the holes would rather be in the band. Two charges' forms may lie at different places, and what is calculated from both then includes the energy of that move. The edges are from a 2×2×2 mesh through Γ. Electrons that spread over more than a quarter of the atoms are the band's, and give no value. Atoms' charges and spins, lengths and harmonic wavenumbers are r²SCAN's, the last with all but the defect's own atoms held. A free energy adds the ideal gases, those atoms' modes and an O₂'s spin states, less the chosen O's three modes for each O of the film that those atoms include or replace, and no other change in the film's vibrations or edges. To see whether the glass itself had relaxed, each of r²SCAN's forms was undone and relaxed, which can miss a gain. A form one hop away wasn't, and may include one. It's the end of a hop that was recorded, and others may end lower. In, Ga and Zn count as bonded to O, F or N within 2.65, 2.35 and 2.5 Å, and to Cl within 0.35 more. Two anions are bonded within 2.1 Å, or 2.3 with Cl. A metal's count of O leaves out an added O₂. Its bond to O is broken or made if it passes that length by 0.15 Å on both sides. Coordinates are in Å from the middle of the defect's anions, or from the O that has most of a lone hole, as are a form's distances to the chosen site and to other forms. The film's change leaves out any atom that is added or taken out, with its bonds.", "film's_making": "The film is modelled by 8 cubic, periodic and stoichiometric cells of 180 atoms, with no surface and no hydrogen of their own. A learned potential cooled each from a melt, at 10 K/ps from 1,900 to 700 K, at no pressure. r²SCAN relaxed the cells to zero pressure, though a cube keeps a shear stress of about 1 GPa, and aged them: it put a vacancy (neutral, and +2) or a proton at each O, or a hydride beside each metal atom, relaxed, undid that and relaxed again, and kept any form that was over 0.04 eV lower with no O–O or metal–metal bond. A wider search can still find lower ones. A sputtered or ALD film isn't made so, and its structure may differ.", "known_errors": "At 30 sites of ten such defects in three compositions, r²SCAN's search was repeated with up to twice the starts and other random shakes. Of their 55 forms, 51 kept their energy within 0.05 eV. The other four differed by 0.3 to 0.5 eV (20 to 35% of r²SCAN's mean gap), two each way, so a search can miss a lower form. The two that fell were among the five traps beside F or Cl, so the level (+1/−1) may well be too high, there by 0.15 eV. In cells four times as large, relaxed again in r²SCAN at the lower cutoff and with no new search, 55 formation energies moved by 0.13 eV, and 39 levels by 0.12 (root mean squares; both about 9% of that gap). Those of charged added O, of two holes and of two trapped electrons moved by up to 0.5. At the same structures, 16 r²SCAN levels differed in VASP by 0.04 eV, and 47 formation energies by 0.08 (root mean squares; 3 and 6% of that gap). From each method's conduction edge, 27 two-electron levels of added O, and of N, F or Cl in an O's place, lay on average 0.60 eV higher in r²SCAN than in the RPA with G₀W₀'s edge, and 0.42 higher in HSE06 (20 and 14% of G₀W₀'s gap). DD-PBE0's and HISS's differed from the RPA's by 2 and 4% of it (root mean squares).", "lab_check": "No energy or level of this defect in an amorphous film was compared with a measurement, so those and their trends with composition are unchecked. In crystals, the enthalpies of making ZnF₂ and GaF₃ from their metals' oxides and F₂, with O₂ given off, were compared with measured ones, at 298 K and with r²SCAN's harmonic modes. HSE06's were 2.5% off (0.05 eV for each F; a root mean square), within our bar of 0.2 eV, r²SCAN's and DD-PBE0's 3%, and HISS's 6%. In crystalline In₂O₃ and ZnO, r²SCAN's search found no form that traps further electrons. That agrees with measured films of In₂O₃ and (Mg,Zn)O, in which F is a shallow donor, though most of their F gives no carrier. HSE06's gap of amorphous InGaZnO₄ is 21% under measured ones, and DD-PBE0's and HISS's are 8 to 9% over.", "cell": {"atoms": "In48 Ga24 O108", "side_Å": 13.25, "film's_density_g/cm³": 6.44}, "site": "cell 1, site 125 (InGa2), an O that was chosen at random, apart from its cell's others", "that_O_in_the_perfect_film": {"its_metals_(and_how_many_O_each_has)": "Ga at 1.87 Å (4 O), Ga at 1.92 Å (5 O), In at 2.24 Å (6 O)", "Bader_charge_e": -1.3, "electron's_potential_energy_over_the_mean_at_O_eV": 0.44, "atoms_within_3.5_Å_of_it_xyz": "O 0.00 0.00 0.00; Ga -1.05 -1.55 0.04; Ga 1.33 0.14 -1.38; In -1.63 1.00 -1.17; O -1.98 -0.81 1.51; O 1.81 1.86 -0.63; Ga -0.71 0.09 2.59; O 0.96 -1.69 -1.91; O -2.01 -1.16 -1.50; O 0.02 0.77 -2.68; O -1.57 2.55 0.24; O 0.78 -1.12 2.69; Ga 1.14 -2.54 1.60; O -0.35 -3.13 0.63; O 0.38 1.58 2.81; In 1.75 2.35 1.40; O 2.53 -2.23 0.44"}, "cell's_gap_eV": {"r²SCAN": 1.44, "HSE06": 2.44, "DD-PBE0": 3.22, "HISS": 3.4, "HSE06, relaxed": 2.55}, "calculated_static_permittivity_in_the_correction": 14.8, "charges": [{"charge": "+1", "starting_structures": "26", "it_is": "a fluoride ion", "its_anions": [{"atom": "F", "its_metals_(and_how_many_O_each_has)": "Ga at 1.97 Å (4 O), In at 2.28 Å (5 O)", "Bader_charge_e": -0.8}], "from_the_chosen_site_Å": 0.1, "film's_change": {"furthest_move": "Ga by 0.96 Å", "move_over_0.5_Å": "1 Ga and 1 O", "bonds_made": "1 Ga–O"}, "atoms_within_3.5_Å_xyz": "F 0.00 0.00 0.00; Ga 1.30 0.22 -1.46; In -1.78 0.90 -1.10; O 1.72 1.89 -0.62; O -2.11 -0.50 1.60; Ga -1.90 -1.88 0.44; O 0.94 -1.57 -2.03; O -0.11 0.84 -2.62; Ga -0.76 0.19 2.66; O -2.26 -1.17 -1.22; O 0.73 -1.01 2.64; O -1.66 2.48 0.25; Ga 0.95 -2.44 1.51; O 2.37 -2.15 0.38; O -0.62 -3.13 0.73; O 0.31 1.68 2.81; In 1.68 2.45 1.42", "its_own_atoms'_wavenumbers_cm⁻¹": [370, 256, 221], "formation_energy_eV": {"r²SCAN": -1.65, "HSE06": -1.46, "DD-PBE0": -1.13, "HISS": -1.13, "HSE06, relaxed": -1.41}, "of_which_the_images'_correction_in_r²SCAN_eV": 0.08, "to_add_for_a_free_energy_eV": {"against": "1 bar of F₂ and 0.2 bar of O₂"}}, {"charge": "−1", "starting_structures": "61, of which 42 shared their charge with a band, or had no bond to hold it", "it_is": "a fluoride ion, with two electrons trapped near it", "its_anions": [{"atom": "F", "its_metals_(and_how_many_O_each_has)": "Ga at 2.01 Å (4 O), In at 2.26 Å (5 O)", "Bader_charge_e": -0.81}], "trapped_electrons": {"of_the_highest_filled_level": "Ga with 3 O has 21% (and gains 0.58 e), Ga with 3 O has 20% (and gains 0.53 e)", "closest_of_those_metals": "Ga–Ga at 2.40 Å, against 2.87 in the perfect film"}, "from_the_chosen_site_Å": 0.25, "film's_change": {"furthest_move": "O by 1.72 Å", "move_over_0.5_Å": "9 O, 2 In and 2 Ga", "bonds_broken": "7 In–O and 2 Ga–O", "bonds_made": "8 In–O and 3 Ga–O"}, "atoms_within_3.5_Å_xyz": "F 0.00 0.00 0.00; Ga 1.28 0.05 -1.55; In -1.83 0.70 -1.13; O 1.70 1.69 -0.71; Ga -1.19 -2.25 0.14; O -2.03 -0.99 1.41; O 0.87 -1.77 -1.90; Ga -0.80 -0.21 2.62; O -0.14 0.61 -2.71; O -1.66 2.27 0.27; O -2.00 -1.41 -1.42; In 1.52 2.02 1.33; Ga 0.85 -2.57 1.38; O 0.77 -1.22 2.68; O 0.14 1.39 2.77; O 2.36 -2.34 0.37", "its_own_atoms'_wavenumbers_cm⁻¹": [358, 255, 246], "trapped_electrons'_Kohn–Sham_level_from_the_conduction_edge_eV": {"r²SCAN": -0.45, "HSE06": -1.06, "DD-PBE0": -1.79, "HISS": -1.67, "HSE06, relaxed": -1.17}, "formation_energy_eV": {"r²SCAN": 0.22, "HSE06": 0.05, "DD-PBE0": -0.3, "HISS": -0.3, "HSE06, relaxed": 0.02}, "of_which_the_images'_correction_in_r²SCAN_eV": 0.01, "to_add_for_a_free_energy_eV": {"against": "1 bar of F₂ and 0.2 bar of O₂"}}], "between_the_charges'_forms_in_r²SCAN_Å": {"+1 and −1": 0.3}, "levels_from_the_conduction_edge_eV": {"(+1/−1)": {"r²SCAN": 0.94, "HSE06": 0.75, "DD-PBE0": 0.42, "HISS": 0.42, "HSE06, relaxed": 0.71}}, "stablest_of_these_charges_at_the_conduction_edge,_before_any_hop": {"r²SCAN": "+1", "HSE06": "+1", "DD-PBE0": "+1", "HISS": "+1", "HSE06, relaxed": "+1"}, "those_methods_agree_on_it": true, "notes": ["At charge −1, in r²SCAN, the highest filled level lies within 0.55 eV of the conduction edge, so in a larger cell the band may take its electrons.", "At charge −1, the film doesn't go back once the defect is undone, but in r²SCAN stays 0.47 eV over where it began.", "In r²SCAN, HSE06, DD-PBE0, HISS and relaxed HSE06 it's a shallow donor here, unless the ion can leave its site behind, and this form at −1 is at most metastable."], "note_on_the_runs": "A run of rough relaxations has up to four, with the time of all and the steps of the longest.", "run_times": ["rough r²SCAN relaxations of a search, in our DFT code, 34 runs (180 atoms): 131 to 1,760 s each on 4 vCPUs (AMD EPYC, Intel Xeon).", "relaxations with a learned potential, and not DFT (180 atoms): 8 s on one shared H100.", "r²SCAN relaxation and single point, in our DFT code, 3 runs (180 atoms): 222 to 543 s each on 8 vCPUs (AMD EPYC, Intel Xeon).", "single points in HSE06, DD-PBE0, HISS, with the search for lower states, in our DFT code, 2 runs (180 atoms): 41 to 42 s each on one H100.", "HSE06 relaxation and single point, in our DFT code, 2 runs (180 atoms): 23 to 24 s each on one H100.", "r²SCAN force constants by finite differences, in our DFT code, 3 runs (180 atoms): 189 to 799 s each on 8 vCPUs (AMD EPYC, Intel Xeon).", "the molecule F₂ in each method, with its modes, in our DFT code (2 atoms): 170 s on 8 vCPUs (AMD EPYC).", "the molecule O₂ in each method, in our DFT code (2 atoms): 82 s on one H200.", "rough r²SCAN relaxations of a search, in our DFT code (180 atoms): 18 s on one H200.", "r²SCAN relaxation and single point, in our DFT code (180 atoms): 16 s on one H200.", "single points in HSE06, DD-PBE0, HISS, with the search for lower states, in our DFT code (180 atoms): 48 s on one H200.", "HSE06 relaxation and single point, in our DFT code (180 atoms): 24 s on one H200.", "single points in r²SCAN, HSE06, DD-PBE0, HISS, with the search for lower states, in our DFT code (180 atoms): 141 s on one H200.", "single points in HSE06, with the search for lower states, in our DFT code (180 atoms): 38 s on one H200."]}